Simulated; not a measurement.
{"formula": "BaAl2GeS6", "space_group": "P1", "property": "band gap under pressure", "method": {"name": "r²SCAN, from cells of slightly less and more volume with the shape and atoms relaxed, at 0 K", "program": "dft", "known_error": "In our tests of r²SCAN on nine mostly stiff crystals without moments, the gap's dE/d ln V was on average 1.0 eV from the measured one and its dE/dP 7 meV per GPa, though a soft crystal's error per GPa can be many times that."}, "notes": ["The remaining notes are on the crystal's structure and ground state.", "The gap in r²SCAN is typically 20 to 30% too narrow, by our tests."], "values": {"gap_slope_with_pressure_meV_per_GPa": -30.0, "gap_slope_with_log_volume_eV": 1.06, "least_direct_gap_slope_with_log_volume_eV": 1.45, "hydrostatic_bulk_modulus_GPa": 35.4}, "structure": {"cell": {"a": 6.237, "b": 6.273, "c": 6.379, "alpha": 99.54, "beta": 102.23, "gamma": 99.3}, "sites": [["Ba", "1a", 0, 0, 0], ["Al", "1a", 0.2039, 0.4771, 0.5888], ["Al", "1a", 0.4669, 0.6142, 0.1742], ["Ge", "1a", 0.6193, 0.1909, 0.4481], ["S", "1a", 0.1377, 0.5661, 0.2599], ["S", "1a", 0.2957, 0.1409, 0.5404], ["S", "1a", 0.4289, 0.7396, 0.8628], ["S", "1a", 0.5686, 0.2819, 0.1229], ["S", "1a", 0.7464, 0.8777, 0.4145], ["S", "1a", 0.8879, 0.4154, 0.7156]], "relaxed_in": "r²SCAN", "starting_structure": "a guess, made by putting other elements into another crystal's structure, and relaxing or resizing it with learned potentials"}, "ground_state": {"method": "r²SCAN", "program": "dft", "energy_above_hull_meV_per_atom": 6, "band_gap_eV": 3.21, "magnetic_order": "none"}, "notes_on_the_results": {"notes": ["With 2% less and more volume (steps of 0.02 in ln V), and the shape and atoms relaxed, the pressure changes by +0.75 and −0.67 GPa, which is a bulk modulus of 35.4 GPa. Each 1% of volume changes a by 0.33%, b by 0.30% and c by 0.41%, and the angles too.", "The r²SCAN gap changes by −20 meV when squeezed and by +22 meV when stretched, so dE/d ln V is 1.06 eV and dE/dP is −30.0 meV per GPa.", "The least direct gap changes by −33 meV when squeezed and by +25 meV when stretched, so its dE/d ln V is 1.45 eV and its dE/dP is −40.9 meV per GPa."]}, "run_times": {"this_property": ["r²SCAN relaxation in a fixed cell, 11 runs (10 atoms, 180 k-points): from 14 s (1 step) to 45 s (5 steps) on 16 vCPUs (AMD EPYC), summing to 5.4 min.", "r²SCAN single point with band energies, 3 runs (10 atoms, 48 k-points, bands at 80 k-points): 9 to 11 s each on 16 vCPUs (AMD EPYC), summing to 30 s.", "Together these used 94 vCPU-minutes."]}}